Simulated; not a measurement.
{"formula": "MoPt", "space_group": "Pmma", "property": "phonon-limited electrical resistivity", "method": {"name": "Harmonic phonons and their coupling to the electrons by linear response in PBEsol, with spin–orbit coupling, and then the Boltzmann equation, whose result our own script scales to the converged plasma energy", "program": "dft", "known_error": "In our tests on 16 heavy metals it gave 0.6 to 1.3 times the measured resistivities, and typically 0.85 times."}, "notes": ["The mesh of phonons stands for a supercell 13 Å wide. The electrons' smearing of 0.4 eV, with which the phonons were calculated, can hide a weak charge-density wave. For the sums over the Fermi surface, the phonons and their coupling were interpolated onto a much denser mesh.", "The resistivity that is given without an axis is the inverse of the conductivity's mean over directions, the mean free path is a mean too, and the plasma energy a root mean square.", "In our tests on 19 superconductors, which were without spin–orbit coupling, λ in PBEsol missed the value inferred from experiment by a factor of 1.4 on average.", "It's in PBEsol since we don't run r²SCAN's linear response with spin–orbit coupling."], "caution": "Some of these results are doubtful; see the notes after them.", "structure": {"cell": {"a": 4.476, "b": 2.729, "c": 4.952}, "sites": [["Mo", "2e", 0.25, 0, 0.1623], ["Pt", "2f", 0.25, 0.5, 0.6632]], "relaxed_in": "r²SCAN", "starting_structure": "a calculated one from the Materials Project"}, "values": {"resistivity_300K_microohm_cm": 24, "resistivity_by_axis_300K_microohm_cm": {"a": 20, "b": 18, "c": 44}, "resistivity_rise_300K_percent_per_K": 0.37, "resistivity_77K_microohm_cm": 3.1, "resistivity_of_8nm_wire_along_best_of_three_axes_300K_microohm_cm": 22, "current_weighted_mean_free_path_300K_nm": 4.8, "drude_lifetime_300K_fs": 8.8, "electronic_thermal_conductivity_by_wiedemann_franz_300K_W_per_m_K": 31, "plasma_energy_eV": 4.9, "plasma_energy_by_axis_eV": {"a": 5.1, "b": 5.8, "c": 3.4}, "root_mean_square_fermi_speed_1e6_m_per_s": 0.39, "states_of_both_spins_at_fermi_level_per_eV_per_atom": 0.9, "electron_phonon_coupling_lambda": 0.49, "transport_electron_phonon_coupling": 0.53, "phonon_energy_below_which_half_of_the_transport_coupling_lies_meV": 21, "phonon_energy_below_which_half_of_the_resistivity_at_77K_lies_meV": 18}, "ground_state": {"method": "r²SCAN", "program": "dft", "energy_above_hull_meV_per_atom": 0, "magnetic_order": "none"}, "notes_on_the_results": {"notes": ["The values aren't for the structure given, but for the one to which it relaxes again in PBEsol without spin–orbit coupling, where its volume is 1.6% smaller.", "The density of states is averaged over much less than 0.1 eV, and a mean over that range differs from it.", "In μΩ cm, the resistivity is 1207 times the transport coupling, λ_tr, over the square of the plasma energy in eV, times 0.94 for how fully 300 K excites the phonons, and times 0.93 for the rest: the current favours the states that scatter least, and the bands change within kT of the Fermi level. The rise with temperature and the value at 77 K are by Ziman's formula, which at 77 K lay 10 to 80% above the full Boltzmann equation in our tests.", "The wire is a square one along b, the best of three directions at right angles, whose walls scatter every electron diffusely. Wires in other directions may differ: in our two tests on cubic metals, they gave up to 7% more in NiAl, and about twice as much in ReO₃.", "The mean free path isn't scaled to the converged plasma energy, and its convergence with the mesh for the Fermi surface wasn't checked. With an eighth of the points on the mesh for the Fermi surface, the resistivity comes out 2% lower, and changes by up to 3% along single directions, and the wire's differs by 3%. The full mesh's density of states is within 3% of the converged one. The phonons' own mesh wasn't refined. The phonons were calculated directly at none of the wavevectors that would double the primitive cell, so an instability there could be missed.", "The Fermi level lies on a narrow peak, where the density of states is 27% above its mean over about 0.2 eV either way. The smeared phonons don't feel that peak, and scattering would wash it out, so λ may be too high."]}, "run_times": {"this_property": ["PBEsol single point (4 atoms, 144 k-points): 3 s on 4 vCPUs (AMD EPYC).", "PBEsol relaxation (4 atoms, 600 k-points, 6 steps): 12 s on 4 vCPUs (AMD EPYC).", "PBEsol relaxation (4 atoms, 3,520 k-points, 5 steps): 11 s on 16 vCPUs (AMD EPYC).", "PBEsol+SOC DFPT electron–phonon coupling with its ground state, Boltzmann resistivity and Eliashberg equations (4 atoms, 360 k-points, 45-point q-mesh, 9,720-point fine k- and q-mesh): 19 min on 60 vCPUs (AMD EPYC).", "Together these used 19 vCPU-hours."]}}